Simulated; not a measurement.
{"formula": "SrCeEuNbO6", "space_group": "P-1", "property": "relaxed structure and formation energy", "method": {"name": "r²SCAN+U (U = 1 eV on Ce)", "program": "dft", "known_error": "On oxides and halides of Ce and uranium in our tests, it missed measured formation enthalpies by 0.04 eV per atom on average."}, "notes": ["A learned potential took the relaxation's first steps, and DFT finished it. No distortion of lower symmetry was looked for, except any that an order of spins or orbitals brings, so the crystal may be unstable against one.", "The hull is built from a list of measured and predicted phases of these elements, in the same method. Most of those were relaxed by a learned potential and then loosely by DFT, which in a few left the potential's cell as it was.", "The energies of the metals with a U, and of O₂, F₂ and Cl₂, each have a shift that is fitted to measured formation enthalpies.", "A label such as Ce1 counts that element's sites, in the structure's order.", "r²SCAN can make the volume of a compound of divalent Eu 5% too small.", "The electrons with a U may settle in several states, and this is the lowest that a search found in this cell. The moment on Ce is the spin alone, without the orbital moment, which opposes the spin and is usually larger.", "r²SCAN+U can choose the wrong magnetic order, or give one to a crystal that really has none."], "caution": "Some of these results are doubtful; see the notes after them.", "structure": {"cell": {"a": 5.843, "b": 6.033, "c": 8.361, "alpha": 89.8, "beta": 89.61, "gamma": 90}, "sites": [["Sr", "2i", 0.0125, 0.5491, 0.2476], ["Ce", "1a", 0, 0, 0], ["Ce", "1h", 0.5, 0.5, 0.5], ["Eu", "2i", 0.4824, 0.0519, 0.2507], ["Nb", "1b", 0, 0, 0.5], ["Nb", "1e", 0.5, 0.5, 0], ["O", "2i", 0.1099, 0.0376, 0.7263], ["O", "2i", 0.1805, 0.272, 0.4381], ["O", "2i", 0.2225, 0.3166, 0.0483], ["O", "2i", 0.2745, 0.8152, 0.4458], ["O", "2i", 0.3237, 0.7763, 0.0616], ["O", "2i", 0.4001, 0.5448, 0.7729]], "relaxed_in": "r²SCAN+U (U = 1 eV on Ce)", "before_relaxation": {"source": "a calculated one from the Alexandria database", "space_group": "P-1", "cell": {"a": 5.88, "b": 6.048, "c": 8.402, "alpha": 89.91, "beta": 89.5, "gamma": 89.94}, "sites": [["Sr", "2i", 0.0125, 0.5474, 0.2487], ["Ce", "1a", 0, 0, 0], ["Ce", "1h", 0.5, 0.5, 0.5], ["Eu", "2i", 0.483, 0.05, 0.2501], ["Nb", "1b", 0, 0, 0.5], ["Nb", "1e", 0.5, 0.5, 0], ["O", "2i", 0.1071, 0.0324, 0.7321], ["O", "2i", 0.1885, 0.2764, 0.4424], ["O", "2i", 0.2199, 0.3086, 0.0483], ["O", "2i", 0.2793, 0.8091, 0.4456], ["O", "2i", 0.316, 0.7812, 0.0588], ["O", "2i", 0.4035, 0.5425, 0.7672]]}}, "values": {"formation_energy_eV_per_atom": -3.395, "energy_above_hull_meV_per_atom": 14, "band_gap_eV": 0.35, "gap_is_direct": false, "least_direct_gap_eV": 0.36, "density_g_per_cm3": 6.41, "volume_Å3_per_atom": 14.74, "magnetic_order": "ferromagnetic", "kind_of_order_is_decided_in_this_method": false, "net_moment_μB_per_formula_unit": 8.0, "dimensions_of_bonding": 3, "is_polar": false, "nearest_neighbours_Å": {"Nb–O": 2.0, "Ce–O": 2.35, "Eu–O": 2.45, "Sr–O": 2.48}, "neighbours": {"Sr": "8 O at 2.48 to 3.05 Å [1 more O at 3.48 Å]", "Ce1 and Ce2": "6 O at 2.35 to 2.38 Å [CeO₆ octahedron, angles 85 to 95°]", "Eu": "8 O at 2.45 to 3.03 Å [1 more O at 3.51 Å]", "Nb1 and Nb2": "6 O at 2.00 to 2.03 Å [NbO₆ octahedron]", "O1 and O6": "1 Nb at 2.01 to 2.02 Å, 1 Ce at 2.37 to 2.38 Å, 1 Eu at 2.45 to 2.53 Å and 1 Sr at 2.48 to 2.60 Å", "O2 and O3": "1 Nb at 2.00 to 2.01 Å, 1 Ce at 2.35 to 2.38 Å, 2 Sr (1 at 2.50 to 2.51 and 1 at 2.95 to 3.05 Å) and 1 Eu at 2.70 to 2.78 Å", "O4 and O5": "1 Nb at 2.00 to 2.03 Å, 1 Ce at 2.36 to 2.38 Å, 2 Eu (1 at 2.48 and 1 at 3.02 to 3.03 Å) and 1 Sr at 2.75 to 2.78 Å"}, "shortest_distances_of_other_pairs_Å": {"Sr–Ce": 3.41, "Eu–Nb": 3.42, "Ce–Eu": 3.42, "Sr–Nb": 3.45}, "lowest_mixture_of_other_formulas": [{"formula": "Eu3NbO6", "space_group": "P2_1/c", "share_of_atoms": 0.333, "formation_energy_eV_per_atom": -3.335, "structure_is_from": "the Materials Project"}, {"formula": "Sr4Nb2O9", "space_group": "P6_3/m", "share_of_atoms": 0.25, "formation_energy_eV_per_atom": -3.271, "structure_is_from": "the Materials Project"}, {"formula": "Ce2O3", "space_group": "Ia-3", "share_of_atoms": 0.25, "formation_energy_eV_per_atom": -3.795, "structure_is_from": "the Materials Project"}, {"formula": "SrNbO3", "space_group": "Pnma", "share_of_atoms": 0.167, "formation_energy_eV_per_atom": -3.184, "structure_is_from": "the Materials Project"}], "energy_above_that_mixture_meV_per_atom": 14}, "notes_on_the_results": {"notes": ["Three compounds that might be among its lowest competing phases, Ce₁₃Eu₃O₂₄ (structure by analogy, space group C2, with 40 atoms in its primitive cell), Ce₁₅EuO₂₄ (structure by analogy, space group C2, with 40 atoms in its primitive cell) and Ce₇EuO₁₂ (structure by analogy, space group I2_12_12_1, with 40 atoms in its primitive cell), went uncalculated, so the energy above the hull may be too low.", "Through its 8 O, Sr shares faces with 1 Ce and 1 Nb, edges with 2 Sr, 2 Ce, 2 Eu and 2 Nb, and corners with 1 Ce, 6 Eu and 1 Nb. Through its 6 O, Ce1 shares faces with 2 Sr, edges with 4 Eu, and corners with 2 Sr and 6 Nb. Through its 6 O, Ce2 shares faces with 2 Eu, edges with 4 Sr, and corners with 2 Eu and 6 Nb. Through its 8 O, Eu shares faces with 1 Ce and 1 Nb, edges with 2 Sr, 2 Ce, 2 Eu and 2 Nb, and corners with 6 Sr, 1 Ce and 1 Nb. Through its 6 O, Nb1 shares faces with 2 Sr, edges with 4 Eu, and corners with 2 Sr and 6 Ce. Through its 6 O, Nb2 shares faces with 2 Eu, edges with 4 Sr, and corners with 6 Ce and 2 Eu.", "The formation energy is relative to fcc Sr (ferromagnetic in r²SCAN, unlike the real metal; the moments lower that metal by about 8 meV per Sr atom), Ce's fitted energy, distorted bcc Eu (antiferromagnetic in r²SCAN), bcc Nb and O₂'s fitted energy.", "Another structure of this formula, one from the Materials Project in space group P-4n2, lies 60 meV per atom above the crystal.", "The magnetic order is undecided, since the lowest states are too close to rank with confidence.", "Occupations of the f shells' natural orbitals, out of 1 for each spin, with U = 1 eV on Ce: Ce1, majority 0.99, 0.04 × 3, 0.01 × 3 and minority 0.03 × 3, 0.01 × 3, 0.00; Ce2, majority 0.99, 0.04 × 3, 0.01 × 3 and minority 0.03 × 3, 0.01 × 3, 0.00.", "The band gap is indirect, from Γ to the zone-boundary point k = (0.5, −0.5, 0). Both edges of the gap belong to the majority spin. The least direct gap within one spin lies at Γ. r²SCAN puts europium's filled 4f states too high, so the real gap may be much wider than r²SCAN's. Here k is in the reciprocal axes of the conventional cell."]}, "run_times": {"relaxation_and_ground_state": ["The learned potential PET-OMat, first guess at the structure, which DFT may not use (20 atoms): 11 s on 4 vCPUs (AMD EPYC).", "r²SCAN+U single point, 34 runs (spin-polarised): from 52 s (20 atoms, 48 k-points, light settings) to 18 min (40 atoms, 96 k-points) on 16 vCPUs (Intel Xeon), summing to 1.7 h.", "r²SCAN+U single point (80 atoms, 48 k-points, spin-polarised): 53 min on 32 vCPUs (Intel Xeon).", "r²SCAN+U single point, 2 runs (20 atoms, 24 k-points, spin-polarised, light settings): 78 s to 2.5 min each on 4 vCPUs (Intel Xeon).", "r²SCAN+U search for the lowest filling of the orbitals, 2 runs (20 atoms, 8 k-points, spin-polarised, light settings): 93 s to 2.2 min each on 4 vCPUs (Intel Xeon).", "r²SCAN+U relaxation (20 atoms, 64 k-points, spin-polarised, 8 steps): 9.7 min on 16 vCPUs (Intel Xeon).", "r²SCAN+U single point, with its SCF unconverged (80 atoms, 48 k-points, spin-polarised): 20 min on 32 vCPUs (Intel Xeon).", "r²SCAN+U single point with band energies, 2 runs (20 atoms, 192 k-points, spin-polarised): 6.1 min (bands at 239 k-points) and 6.2 min (bands at 37 k-points) on 16 vCPUs (Intel Xeon).", "Together these used 72 vCPU-hours."]}}